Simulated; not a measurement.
{"formula": "Y2PSe", "space_group": "I4_1/amd", "property": "orbital make-up of the electronic states", "method": {"name": "r²SCAN, with Löwdin's projections of the states", "program": "our DFT code", "known_error": "In our tests on 61 crystals, our DFT code and VASP agreed within 0.05 eV on a centre and 1 point on a share nine times in ten, but another choice of orbitals often changes a share by 10 to 60% of itself, and typically moves a centre by 0.1 eV, or by 0.3 for an early metal's d and 0.7 for a metal's p."}, "notes": ["Our DFT code projects the states on free atoms' orbitals, made orthogonal by Löwdin's method, and our own script averages over energy, so counts and shares are approximate.", "A shell's centre is the mean energy of the middle 80% of its filled states, over all its element's atoms, and its marks are the means around their 10% and 90% points. Its count includes its share of the bonds, so a formally empty shell has one too.", "Energies are from the Fermi level, and states are counted down to −17 eV. A shell may have gaps between its marks, so its centre is a mean and needn't be a level. Weight in a distant band can pull a mark far out, and the centre too.", "Densities of states are of both spins, and are converged to about 5%, except beside narrow peaks and in dips. Those at the Fermi level are averaged over about 0.1 eV, so beside a steep edge they take in its tail.", "The rest of the states lies in shells that aren't named, such as most elements' outer s, or in no orbital, as between the atoms. Most metals' empty p shells aren't projected on, so their neighbours' counts and shares take in part of that weight.", "The d shell of Y is wide enough to take in part of the neighbours' states, so its weight in the filled states and at the Fermi level can be too high.", "These states are calculated without spin–orbit coupling, which would split Se 4p."], "values": {"filled_shells": {"Y 4d": {"electrons_per_atom": 2.1, "centre_eV": null, "lower_mark_eV": null, "upper_mark_eV": -0.5}, "P 3p": {"electrons_per_atom": 4.0, "centre_eV": -3.36, "lower_mark_eV": -4.6, "upper_mark_eV": -2.6}, "Se 4p": {"electrons_per_atom": 4.6, "centre_eV": -4.99, "lower_mark_eV": -5.9, "upper_mark_eV": -3.6}}, "states_at_the_fermi_level_per_eV_per_atom": 0.32, "mean_states_per_eV_per_atom_in_ranges_from_the_fermi_level": {"−1.5 to 0 eV": 0.17, "−0.3 to 0 eV": 0.29, "0 to 0.3 eV": 0.35, "0 to 1.5 eV": 0.51}, "shares_at_the_fermi_level_percent": {"Y 4d": 83, "P 3p": 6, "Se 4p": 5, "the rest": 6}, "states_at_the_fermi_level_per_eV_per_atom_of_its_element": {"Y 4d": 0.53, "P 3p": 0.074, "Se 4p": 0.061}}, "structure": {"origin_choice": 2, "cell": {"a": 5.708, "c": 11.479}, "sites": [["Y", "8e", 0, 0.25, 0.1149], ["P", "4a", 0, 0.75, 0.125], ["Se", "4b", 0, 0.25, 0.375]], "relaxed_in": "r²SCAN", "starting_structure": "a calculated one, made by putting other elements into a structure from the Materials Project or the Crystallography Open Database and relaxing it with the learned potential PET-OMat"}, "ground_state": {"method": "r²SCAN", "program": "our DFT code", "energy_above_hull_meV_per_atom": 18, "magnetic_order": "none"}, "notes_on_the_results": {"notes": ["Part of Y 4d lies far down, among the s bands, which pull its lower mark down to −10.0 eV, and can pull its centre too, which comes out at −3.88 eV, so neither is given as a value.", "Within 1.5 eV of the Fermi level the density of states, per eV and atom and averaged over about 0.1 eV, is highest (0.76) at the upper end of that range. Within 1.5 eV of the Fermi level it is lowest (0.024) at the lower end of that range.", "The remaining notes are on the crystal's structure and ground state.", "The crystal lies 18 meV per atom above another structure of this formula, one built by analogy with a form of Y₂PS, in space group R-3m."]}, "run_times": {"this_property": ["Our DFT code, r²SCAN single point with density of states (8 atoms, 7×7×7 k-mesh, 13×13×13 k-mesh for the density of states): 13 s on 16 vCPUs (Intel Xeon)."]}}